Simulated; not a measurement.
{"formula": "YNiP", "space_group": "P-6m2", "property": "plasma frequency and Fermi velocity", "method": {"name": "r²SCAN", "program": "The DFT code and BoltzTraP2 26.3.1", "known_error": "In our tests on 28 metals, its plasma frequencies missed the measured ones by 13% in the median and were mostly too high, most of all in the magnets Fe and FeSn, at 1.7 and 2.6 times the measured."}, "notes": ["BoltzTraP2 interpolated the bands from 132 irreducible k-points. The sums over the Fermi surface are at 300 K, without spin–orbit coupling. The plasma frequency is Drude's, unscreened. All electrons are taken to have one mean free path λ, which isn't calculated. Correlations that make electrons heavier are left out."], "values": {"plasma_frequency_eV": 3.4, "rms_fermi_velocity_1e5_m_per_s": 3.67, "resistivity_times_mean_free_path_1e-16_ohm_m2": 17.3, "lowest_plasma_frequency_eV": 1.65, "highest_plasma_frequency_eV": 3.99, "resistivity_times_mean_free_path_along_best_axis_1e-16_ohm_m2": 13.1, "resistivity_times_mean_free_path_along_worst_axis_1e-16_ohm_m2": 49.3}, "structure": {"cell": {"a": 3.868, "c": 11.698}, "sites": [["Y", "1a", 0, 0, 0], ["Y", "2g", 0, 0, 0.3328], ["Ni", "1d", "1/3", "2/3", 0.5], ["Ni", "2i", "2/3", "1/3", 0.162], ["P", "1f", "2/3", "1/3", 0.5], ["P", "2h", "1/3", "2/3", 0.1692]], "relaxed_in": "r²SCAN", "starting_structure": "a calculated one from the Alexandria database"}, "ground_state": {"method": "r²SCAN", "program": "dft", "energy_above_hull_meV_per_atom": 0, "magnetic_order": "none"}, "notes_on_the_results": {"notes": ["The plasma frequency is 3.99 eV in the ab plane and 1.65 along c, with a root mean square of 3.40. On their own k-mesh, these sums have 0.55 states per eV and atom at the Fermi level.", "The resistivity times λ is 13.1 × 10⁻¹⁶ Ω m² in the ab plane and 49.3 along c, with a harmonic mean of 17.3."]}, "run_times": {"this_property": ["r²SCAN single point with band energies, 2 runs (9 atoms, 400 k-points): 19 s (bands at 57 k-points) and 29 s (bands at 132 k-points) on 4 vCPUs (Intel Xeon).", "r²SCAN single point with band energies (9 atoms, 400 k-points, bands at 320 k-points): 21 s on 16 vCPUs (Intel Xeon).", "BoltzTraP2, band interpolation and Boltzmann transport, 2 runs (9 atoms, 9 bands): 5 s (57 irreducible k-points) and 5 s (132 irreducible k-points) on 4 vCPUs (Intel Xeon).", "Together these used 9.5 vCPU-minutes."]}}